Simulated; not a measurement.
{"formula": "GeO", "space_group": "Imm2", "property": "phonon spectrum", "method": {"name": "harmonic phonons by finite displacements in r²SCAN+rVV10", "program": "Our DFT code for the forces and phonopy 4.13 for the dynamical matrices, with our own scripts for the force constants, their interpolation and the sums", "known_error": "In our tests of r²SCAN, 11 of 136 crystals with a measured structure had an imaginary mode, and in 7 crystals whose lowest mode was at 20i to 73i cm⁻¹, VASP's lay within 9 cm⁻¹ of it. Those tests had phonopy's usual interpolation, and not this one, which hasn't been tested against measurement. It's least sure for the softest sound waves, which it can make too stiff or too soft, above all in layers, chains or molecules."}, "notes": ["The force constants are from frozen waves at 12 distinct wavevectors, on a superlattice that is at least 10 Å across.", "The LO–TO splitting is from Born charges and ε∞ found by perturbation theory in our DFT code with r²SCAN.", "The optical frequencies at Γ are without the shift of the longitudinal modes.", "The zone's boundary is listed only where a wave doubles the cell.", "A negative frequency is an imaginary one.", "Wavevectors q are in the reciprocal axes of the conventional cell. After ≡ comes the shortest equivalent one.", "The remaining notes are on the crystal's structure and ground state.", "The gap in r²SCAN+rVV10 is typically 20 to 30% too narrow, by our tests."], "caution": "Some of these results are doubtful; see the notes after them.", "values": {"has_imaginary_modes": true, "most_imaginary_frequency_cm-1": -17, "most_imaginary_at": "q = (0, 0, 1) ≡ (0, 1, 0)", "highest_frequency_cm-1": 697, "optical_frequencies_at_gamma_cm-1": [130, 191, 211, 275, 368, 411, 436, 525, 643], "highest_longitudinal_frequency_at_gamma_cm-1": 697, "frequencies_at_zone_boundary_cm-1": {"q = (0, 0, 1) ≡ (0, 1, 0)": [-17, -16, 34, 131, 187, 212, 275, 368, 418, 436, 524, 697], "q = (0, 1/2, 1/2)": [33, 37, 97, 98, 212, 213, 325, 327, 404, 404, 624, 657], "q = (1/2, 1/2, 0)": [98, 102, 164, 167, 245, 245, 318, 319, 443, 444, 561, 572], "q = (1/2, 0, 1/2)": [111, 116, 147, 150, 237, 240, 322, 325, 438, 440, 552, 561]}, "dispersion_cm-1": {"(ζ, 0, 0)": {"ζ = 0": [0, 0, 0, 130, 191, 211, 275, 411, 436, 525, 526, 643], "ζ = 1/4*": [52, 82, 144, 171, 200, 223, 285, 371, 434, 481, 571, 572], "ζ = 1/2": [98, 103, 164, 167, 244, 246, 317, 320, 443, 444, 560, 572], "ζ = 3/4*": [65, 73, 141, 174, 195, 226, 282, 374, 421, 481, 559, 591], "ζ = 1": [-17, -16, 34, 131, 187, 212, 275, 368, 418, 436, 524, 697]}, "(0, ζ, 0)": {"ζ = 0": [0, 0, 0, 130, 191, 211, 275, 368, 417, 436, 525, 697], "ζ = 1/4*": [-7, -6, 12, 131, 191, 211, 275, 368, 417, 436, 525, 697], "ζ = 1/2": [-12, -11, 23, 131, 189, 211, 275, 368, 418, 436, 525, 697], "ζ = 3/4*": [-16, -15, 31, 131, 187, 212, 275, 368, 418, 436, 524, 697], "ζ = 1": [-17, -16, 34, 131, 187, 212, 275, 368, 418, 436, 524, 697]}, "(0, 0, ζ)": {"ζ = 0": [0, 0, 0, 130, 211, 211, 280, 368, 411, 436, 643, 668], "ζ = 1/4*": [-17, 45, 47, 124, 203, 216, 294, 377, 381, 430, 632, 663], "ζ = 1/2": [27, 42, 97, 98, 212, 214, 324, 328, 404, 404, 624, 657], "ζ = 3/4*": [38, 39, 44, 124, 196, 219, 286, 377, 386, 430, 600, 666], "ζ = 1": [-17, -16, 34, 131, 187, 212, 275, 368, 418, 436, 524, 697]}}, "density_of_states": {"bin_width_cm-1": 40, "percent_of_modes": [4, 7, 9, 8, 8, 13, 3, 7, 6, 3, 9, 7, 1, 3, 9, 3, 2, 0], "percent_imaginary": 0.3}, "mean_frequency_cm-1": null, "zero_point_energy_meV_per_atom": null, "vibrational_entropy_J_per_K_mol_atoms": null, "isochoric_heat_capacity_J_per_K_mol_atoms": null}, "structure": {"cell": {"a": 2.956, "b": 12.973, "c": 4.137}, "sites": [["Ge", "4d", 0, 0.1606, 0], ["O", "4d", 0, 0.2887, 0.244]], "relaxed_in": "r²SCAN+rVV10", "starting_structure": "a calculated one from the Alexandria database"}, "ground_state": {"method": "r²SCAN+rVV10", "program": "our DFT code", "energy_above_hull_meV_per_atom": 265, "magnetic_order": "none"}, "notes_on_the_results": {"notes": ["For the interpolation, each force constant, apart from the dipoles' part, which is summed by Ewald's method, is shared among its pair's periodic images, with weights that fall as the seventh power of their distance, and the shares are then adjusted to meet Born and Huang's conditions of rotational invariance and zero stress. That leaves the modes at the superlattice's own wavevectors as they were calculated.", "There are imaginary modes at 2 of the 12 wavevectors that were calculated. The lowest calculated mode is 17i cm⁻¹ at the zone-boundary point q = (0, 0, 1) ≡ (0, 1, 0). It has 82% of its kinetic energy on Ge and 18% on O, and moves the atoms mostly along c. So the crystal would probably distort at 0 K, unless zero-point motion prevents it. Heat can make such a structure stable, which harmonic phonons can't show.", "The sums over the modes don't count as values, since they need every mode to be real. With every imaginary mode, which is 0.3% of all, taken as a real one of the same size, the sums over the zone give a mean frequency of 296 cm⁻¹, a zero-point energy of 55.0 meV per atom, and at 298 K an entropy of 25.1 and a heat capacity of 20.4 J/(K·mol of atoms). The lowest gap in the spectrum runs from 175 to 185 cm⁻¹.", "The dispersion's lines are in the reciprocal axes of the conventional cell, and run from Γ up to the wave that doubles the primitive cell. A point with * is interpolated, which is least sure for the lowest branches, and can make a real mode imaginary, or an imaginary one real. At ζ = 0 the longitudinal modes have their shift for that direction.", "The remaining notes are on the crystal's structure and ground state.", "Another structure of this formula, one built by analogy with a form of PbO, in space group Pca2_1, lies 95 meV per atom below the crystal."]}, "run_times": {"this_property": ["Our DFT code, r²SCAN+rVV10 single point, 33 runs: from 7 s (4 atoms, 256 k-points) to 23 s (8 atoms, 128 k-points) on 4 vCPUs (Intel Xeon), summing to 8.6 min.", "Our DFT code, r²SCAN+rVV10 single point, 38 runs (16 atoms, 64 k-points): 5 to 36 s each on 16 vCPUs, summing to 7.7 min.", "Our DFT code, r²SCAN DFPT permittivity and Born charges with their ground state (4 atoms, 240 k-points, 480-point k-mesh for the field's response in a reduced basis, 672-point k-mesh for the sum of the electric susceptibility): 3.3 min on 4 vCPUs (Intel Xeon).", "phonopy, phonon spectrum and thermal properties from given force constants (4 atoms): 1 s on 4 vCPUs (AMD EPYC).", "phonopy, phonon spectrum and thermal properties from given force constants (4 atoms): 7 s on 1 vCPU (Intel Xeon).", "phonopy, phonon density of states from given force constants (4 atoms): 3 s on 1 vCPU (Intel Xeon).", "phonopy, phonon dispersion from given force constants (4 atoms): 1 s on 1 vCPU (Intel Xeon).", "Together these used 2.8 vCPU-hours."]}}